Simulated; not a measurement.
{"formula": "YVSe2S2", "space_group": "P-1", "property": "band gap under pressure", "method": {"name": "r²SCAN+rVV10, from cells of slightly less and more volume with the shape and atoms relaxed, at 0 K", "program": "dft", "known_error": "In our tests of r²SCAN on nine mostly stiff crystals without moments, the gap's dE/d ln V was on average 1.0 eV from the measured one and its dE/dP 7 meV per GPa, though a soft crystal's error per GPa can be many times that."}, "notes": ["Its molecules, chains or layers are only weakly bound to one another, so the modulus, and any slope per GPa, is rough."], "caution": "The crystal's structure or ground state is in some doubt; see the notes after the results.", "structure": {"cell": {"a": 6.579, "b": 6.71, "c": 7.03, "alpha": 87.09, "beta": 90.16, "gamma": 83.24}, "sites": [["Y", "2i", 0.1976, 0.21, 0.0574], ["V", "2i", 0.2922, 0.7566, 0.8043], ["Se", "2i", 0.3952, 0.773, 0.111], ["Se", "2i", 0.4383, 0.256, 0.3887], ["S", "2i", 0.0799, 0.0216, 0.742], ["S", "2i", 0.1003, 0.5186, 0.7749]], "relaxed_in": "r²SCAN+rVV10", "starting_structure": "a calculated one from the Open Quantum Materials Database"}, "values": {"gap_slope_with_pressure_meV_per_GPa": -119, "gap_slope_with_log_volume_eV": 2.3, "least_direct_gap_slope_with_log_volume_eV": 1.86, "hydrostatic_bulk_modulus_GPa": 19.3}, "ground_state": {"method": "r²SCAN+rVV10", "program": "dft", "energy_above_hull_meV_per_atom": 134, "band_gap_eV": 1.05, "magnetic_order": "none"}, "notes_on_the_results": {"notes": ["With 2% less and more volume (steps of 0.02 in ln V), and the shape and atoms relaxed, the pressure changes by +0.42 and −0.35 GPa, which is a bulk modulus of 19.3 GPa. Each 1% of volume changes a by 0.21%, b by 0.35% and c by 0.47%, and the angles too.", "The r²SCAN+rVV10 gap changes by −47 meV when squeezed and by +45 meV when stretched, so dE/d ln V is 2.30 eV and dE/dP is −119.2 meV per GPa.", "The least direct gap changes by −37 meV when squeezed and by +37 meV when stretched, so its dE/d ln V is 1.86 eV and its dE/dP is −96.5 meV per GPa.", "The remaining notes are on the crystal's structure and ground state.", "At its size, the gap in r²SCAN+rVV10 is typically 20 to 40% too narrow, by our tests, and can be under half the real one."]}, "run_times": {"this_property": ["r²SCAN+rVV10 relaxation in a fixed cell, 11 runs (12 atoms, 144 k-points): from 21 s (3 steps) to 44 s (5 steps) on 16 vCPUs, summing to 5.7 min.", "r²SCAN+rVV10 single point with band energies, 3 runs (12 atoms, 36 k-points): from 11 s (bands at 84 k-points) to 12 s (bands at 69 k-points) on 16 vCPUs (AMD EPYC), summing to 34 s.", "Together these used 1.7 vCPU-hours."]}}